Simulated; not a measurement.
{"material": "amorphous Si₀.₉Zr₀.₁O₂ on GaN", "family": "amorphous insulators on GaN and silicon carbide", "design": {"channel": "GaN", "host": "Si", "guest": "Zr", "share": 0.1, "nitrogen": 0}, "what": "one cell of amorphous Si₀.₉Zr₀.₁O₂", "formula": "Zr4O76Si34", "method": "Quenched from the melt with the learned potential PET-MAD, which also gave the vibrations, and relaxed with its cell in r²SCAN (our DFT code). The gap with vibrations is from one snapshot, so its difference from the gap at rest is noisy. A gap is at Γ. It passes over one filled level for every 20 anions, and up to as many empty ones that are spread over fewer than ten atoms. The optical permittivity is from r²SCAN in VASP.", "check_against_measurements": {"summary": "Barriers for holes were compared with 18 photoemission values from three groups, mostly of simple oxides on GaN. A change of insulator within one group's values was 0.63 eV off, against 1.03 eV for predicting no change, but among the metal oxides alone it was hardly better than predicting no change. Barriers for electrons failed the same check (1.6 eV off, no better than no change), and oxynitrides, the interface's own dipole and the other properties are unchecked.", "properties": {"barrier for holes": {"bar": "missed, with an error in a change of 0.63 eV, where 0.5 was allowed and predicting no change gives 1.03", "least_change_taken_as_resolved": "0.65 eV"}}, "failed": {"barrier for electrons": "an error in a change of 1.63 eV, against a bar of 0.50 and 1.60 for predicting no change"}}, "known_limit": "Against 12 measured cases on GaN and SiC, ten of this method's conduction edges were within about 0.8 eV, as often high as low. MgO's was about 3 eV too low, and that of an oxide of Al and Ti 1.5 eV too high. So a change in the barrier for electrons between insulators was no better than predicting none.", "caveats": ["By our own rule, a cell is partly crystallised if its cations' strongest Bragg peak is over half a perfect crystal's. Glassy ones have 0.15 to 0.4 of it, and some lie between.", "The hybrid's gaps of these glasses can miss those of real films by about 2 eV either way. Silica's is 9.9 eV against a measured 8.9 (Afanas'ev and Stesmans, 2000), and MgO's barriers on GaN are 2.3 eV for holes and 0.1 for electrons, against a measured 1.2 and 2.8 (Supardan and colleagues, 2019)."], "quench_ps": 13.8, "partly_crystallised": false, "density_g_cm3": 2.437, "optical_permittivity_zz": 2.286, "gap_ev": {"r2scan": 6.134, "hse06": 7.356, "dielectric_dependent_pbe0": 9.818, "dielectric_dependent_pbe0_with_vibrations": 9.397}, "cations": {"Si": {"anions_around": 3.971, "median_bond_angstrom": 1.619}, "Zr": {"anions_around": 5.0, "median_bond_angstrom": 2.01}}, "largest_force_left_ev_angstrom": 0.027, "structure_from_learned_potential": {"lattice_angstrom": [[11.987, 0.0, 0.0], [0.0, 11.987, 0.0], [0.0, 0.0, 11.987]], "sites_fractional": [["O", 0.0645, 0.7173, 0.3], ["O", 0.3028, 0.9589, 0.8093], ["O", 0.7397, 0.3874, 0.5117], ["O", 0.2552, 0.3127, 0.7342], ["Si", 0.2459, 0.6645, 0.728], ["Si", 0.8918, 0.8914, 0.516], ["Si", 0.7525, 0.3424, 0.6382], ["Si", 0.075, 0.3615, 0.143], ["O", 0.4734, 0.1602, 0.3821], ["O", 0.9569, 0.6072, 0.6953], ["O", 0.2512, 0.8686, 0.997], ["Si", 0.723, 0.0015, 0.9069], ["O", 0.9447, 0.4942, 0.419], ["O", 0.8475, 0.5616, 0.8856], ["O", 0.6628, 0.1175, 0.8621], ["Zr", 0.1114, 0.9494, 0.029], ["Si", 0.4303, 0.2839, 0.4154], ["O", 0.3374, 0.3089, 0.1009], ["O", 0.2577, 0.7421, 0.4068], ["Si", 0.4031, 0.0412, 0.7689], ["O", 0.6879, 0.7741, 0.0557], ["Si", 0.1827, 0.0502, 0.2686], ["O", 0.418, 0.8901, 0.33], ["Si", 0.5557, 0.184, 0.9146], ["O", 0.5157, 0.6447, 0.1415], ["O", 0.5481, 0.3153, 0.8834], ["Si", 0.2866, 0.2508, 0.211], ["O", 0.0264, 0.4373, 0.245], ["O", 0.7842, 0.1953, 0.1072], ["O", 0.9807, 0.9149, 0.417], ["O", 0.3059, 0.7308, 0.8287], ["O", 0.7472, 0.6373, 0.6992], ["O", 0.8513, 0.9973, 0.869], ["Si", 0.0983, 0.2011, 0.4717], ["O", 0.3687, 0.2926, 0.5354], ["O", 0.1527, 0.2712, 0.2057], ["O", 0.4282, 0.4279, 0.7328], ["O", 0.8446, 0.0078, 0.5687], ["O", 0.059, 0.0473, 0.9101], ["Si", 0.3058, 0.8211, 0.304], ["Si", 0.6738, 0.1157, 0.1112], ["Si", 0.8959, 0.126, 0.6081], ["O", 0.6324, 0.0859, 0.2352], ["O", 0.4247, 0.5954, 0.3369], ["O", 0.9722, 0.3022, 0.0853], ["O", 0.5387, 0.3654, 0.4117], ["O", 0.3183, 0.6604, 0.6146], ["O", 0.4615, 0.8488, 0.9129], ["Si", 0.6732, 0.338, 0.4059], ["O", 0.669, 0.5478, 0.026], ["Si", 0.552, 0.3998, 0.7782], ["Si", 0.3057, 0.4263, 0.7887], ["O", 0.6843, 0.2017, 0.4095], ["O", 0.5565, 0.5843, 0.5918], ["O", 0.3386, 0.5265, 0.131], ["O", 0.7904, 0.374, 0.9805], ["O", 0.6234, 0.8074, 0.3183], ["Si", 0.1377, 0.6713, 0.4028], ["Si", 0.947, 0.0904, 0.8507], ["O", 0.8365, 0.8373, 0.2523], ["Zr", 0.9957, 0.8617, 0.2546], ["Si", 0.2913, 0.428, 0.0522], ["O", 0.3632, 0.124, 0.6716], ["Si", 0.8446, 0.5575, 0.7494], ["O", 0.8655, 0.5322, 0.1137], ["O", 0.014, 0.8412, 0.0851], ["O", 0.4444, 0.1198, 0.872], ["Si", 0.4, 0.6212, 0.2066], ["O", 0.29, 0.1142, 0.2141], ["O", 0.5007, 0.7956, 0.5004], ["O", 0.2104, 0.9159, 0.2843], ["Si", 0.3275, 0.8496, 0.8891], ["Si", 0.5492, 0.8567, 0.8084], ["O", 0.7882, 0.8184, 0.465], ["O", 0.973, 0.173, 0.5073], ["Si", 0.536, 0.8731, 0.3968], ["O", 0.9006, 0.2026, 0.91], ["O", 0.1789, 0.1883, 0.5772], ["O", 0.0705, 0.6796, 0.5168], ["O", 0.7075, 0.0053, 0.0414], ["Si", 0.2933, 0.2317, 0.6313], ["Si", 0.8598, 0.2665, 0.0203], ["Zr", 0.8462, 0.5103, 0.2802], ["Si", 0.5976, 0.1087, 0.3635], ["Si", 0.6139, 0.6221, 0.7081], ["Si", 0.6271, 0.6653, 0.0741], ["O", 0.5691, 0.1768, 0.0491], ["O", 0.1642, 0.5379, 0.3873], ["O", 0.6262, 0.3361, 0.686], ["O", 0.5564, 0.7372, 0.7482], ["Si", 0.7536, 0.7774, 0.3396], ["O", 0.1443, 0.1134, 0.3794], ["O", 0.155, 0.4309, 0.0601], ["Si", 0.7977, 0.5078, 0.9999], ["O", 0.2289, 0.5332, 0.7605], ["O", 0.3385, 0.3112, 0.3195], ["O", 0.9702, 0.1104, 0.72], ["O", 0.6016, 0.5232, 0.8025], ["O", 0.8017, 0.2175, 0.6373], ["Si", 0.0631, 0.4473, 0.3796], ["O", 0.9453, 0.821, 0.6205], ["O", 0.3233, 0.4291, 0.9228], ["O", 0.129, 0.731, 0.7154], ["O", 0.6697, 0.8931, 0.8503], ["Zr", 0.4348, 0.6471, 0.5003], ["O", 0.592, 0.9915, 0.4294], ["O", 0.0799, 0.029, 0.1823], ["Si", 0.0206, 0.7108, 0.6374], ["O", 0.7654, 0.6438, 0.3237], ["O", 0.8279, 0.4284, 0.7097], ["O", 0.103, 0.3292, 0.4282], ["O", 0.7318, 0.3929, 0.2978], ["O", 0.5014, 0.9564, 0.7276], ["O", 0.3243, 0.7357, 0.2012]]}, "structure_after_r2scan": {"lattice_angstrom": [[12.259, -0.012, 0.168], [-0.012, 11.961, -0.217], [0.168, -0.217, 11.788]], "sites_fractional": [["O", 0.0751, 0.7127, 0.2974], ["O", 0.2942, 0.9741, 0.8242], ["O", 0.7313, 0.3891, 0.5112], ["O", 0.2557, 0.3201, 0.7349], ["Si", 0.2467, 0.6715, 0.7293], ["Si", 0.897, 0.8965, 0.5201], ["Si", 0.7524, 0.351, 0.6389], ["Si", 0.0773, 0.3531, 0.1456], ["O", 0.4744, 0.1522, 0.3772], ["O", 0.9483, 0.625, 0.6997], ["O", 0.246, 0.8729, 0.0081], ["Si", 0.7166, 0.0133, 0.8858], ["O", 0.9481, 0.4884, 0.4295], ["O", 0.8493, 0.5683, 0.8938], ["O", 0.6594, 0.1324, 0.8539], ["Zr", 0.103, 0.9464, 0.0237], ["Si", 0.4304, 0.2771, 0.4093], ["O", 0.3329, 0.2988, 0.0892], ["O", 0.2586, 0.7429, 0.4107], ["Si", 0.3957, 0.0472, 0.7725], ["O", 0.6244, 0.7433, 0.9636], ["Si", 0.1899, 0.0417, 0.2677], ["O", 0.429, 0.8759, 0.3307], ["Si", 0.5529, 0.1933, 0.916], ["O", 0.5088, 0.6286, 0.1302], ["O", 0.5425, 0.3257, 0.893], ["Si", 0.2863, 0.2424, 0.2032], ["O", 0.0318, 0.4333, 0.2505], ["O", 0.781, 0.1963, 0.1067], ["O", 0.9831, 0.9138, 0.4154], ["O", 0.3038, 0.745, 0.8284], ["O", 0.7391, 0.6462, 0.7167], ["O", 0.8412, 0.0046, 0.8414], ["Si", 0.1034, 0.2034, 0.472], ["O", 0.3663, 0.2881, 0.5313], ["O", 0.155, 0.2646, 0.2044], ["O", 0.431, 0.4274, 0.7326], ["O", 0.848, 0.0164, 0.5673], ["O", 0.0452, 0.0345, 0.9021], ["Si", 0.3133, 0.8161, 0.3076], ["Si", 0.6726, 0.1168, 0.1049], ["Si", 0.9, 0.1359, 0.6039], ["O", 0.6343, 0.0779, 0.2288], ["O", 0.4304, 0.5945, 0.3398], ["O", 0.9726, 0.293, 0.0951], ["O", 0.5368, 0.3599, 0.4069], ["O", 0.3204, 0.6636, 0.6137], ["O", 0.453, 0.8688, 0.9184], ["Si", 0.6694, 0.3346, 0.4036], ["O", 0.686, 0.5447, 0.0493], ["Si", 0.5493, 0.4063, 0.7857], ["Si", 0.309, 0.4332, 0.789], ["O", 0.6799, 0.1984, 0.4082], ["O", 0.5615, 0.5794, 0.5997], ["O", 0.332, 0.5129, 0.1445], ["O", 0.8053, 0.3767, 0.9854], ["O", 0.6361, 0.7975, 0.3219], ["Si", 0.1425, 0.6725, 0.4045], ["Si", 0.9439, 0.089, 0.8414], ["O", 0.8437, 0.8164, 0.2538], ["Zr", 0.9989, 0.8497, 0.2537], ["Si", 0.2883, 0.421, 0.0533], ["O", 0.356, 0.1261, 0.6741], ["Si", 0.8403, 0.5706, 0.7559], ["O", 0.8799, 0.5336, 0.124], ["O", 0.0105, 0.8354, 0.0796], ["O", 0.4445, 0.1292, 0.8726], ["Si", 0.3998, 0.612, 0.2086], ["O", 0.2893, 0.1061, 0.202], ["O", 0.5099, 0.7917, 0.5044], ["O", 0.2252, 0.914, 0.2902], ["Si", 0.3234, 0.8628, 0.8963], ["Si", 0.5385, 0.8627, 0.809], ["O", 0.795, 0.8208, 0.4738], ["O", 0.9776, 0.1777, 0.5004], ["Si", 0.5434, 0.8651, 0.3972], ["O", 0.9032, 0.1998, 0.9116], ["O", 0.177, 0.1907, 0.5808], ["O", 0.0686, 0.6862, 0.5174], ["O", 0.7051, 0.0092, 0.0237], ["Si", 0.2908, 0.2326, 0.6311], ["Si", 0.8633, 0.2655, 0.0252], ["Zr", 0.8513, 0.5013, 0.2909], ["Si", 0.5974, 0.1028, 0.36], ["Si", 0.6087, 0.6279, 0.7199], ["Si", 0.6049, 0.6466, 0.0406], ["O", 0.5701, 0.1815, 0.0514], ["O", 0.1653, 0.5378, 0.392], ["O", 0.6314, 0.3428, 0.6964], ["O", 0.5409, 0.7412, 0.7459], ["Si", 0.7619, 0.768, 0.35], ["O", 0.1535, 0.1134, 0.3789], ["O", 0.1546, 0.4199, 0.0581], ["Si", 0.811, 0.5105, 0.0112], ["O", 0.2358, 0.5409, 0.7637], ["O", 0.3433, 0.3015, 0.3118], ["O", 0.9752, 0.1212, 0.7132], ["O", 0.5901, 0.5328, 0.8178], ["O", 0.808, 0.229, 0.6352], ["Si", 0.0667, 0.4467, 0.3862], ["O", 0.953, 0.8351, 0.6265], ["O", 0.3256, 0.438, 0.9246], ["O", 0.1292, 0.7323, 0.7187], ["O", 0.659, 0.909, 0.826], ["Zr", 0.4457, 0.6433, 0.5077], ["O", 0.5944, 0.9875, 0.4263], ["O", 0.0852, 0.0145, 0.188], ["Si", 0.0213, 0.7209, 0.6421], ["O", 0.7731, 0.6335, 0.346], ["O", 0.8255, 0.4426, 0.7063], ["O", 0.1114, 0.331, 0.4313], ["O", 0.7341, 0.3864, 0.2961], ["O", 0.484, 0.9551, 0.725], ["O", 0.3279, 0.7267, 0.2023]]}, "run_times": ["r²SCAN and HSE06 on the channel's crystal in our DFT code (4 atoms): 11 s on 16 vCPUs (Intel Xeon).", "melt, quench and vibrations of the glass with PET-MAD, 6 runs (114 atoms): 2,374 to 2,482 s each on 4 vCPUs (AMD EPYC).", "r²SCAN relaxation of the glass in our DFT code, 6 runs (114 atoms): 124 to 277 s each on 16 vCPUs (AMD EPYC, Intel Xeon).", "levels of the glass in our DFT code, once with HSE06 and twice with dielectric-dependent PBE0, 6 runs (114 atoms): 188 to 464 s each on 16 vCPUs (AMD EPYC, Intel Xeon).", "melt and quench of the insulator on the channel with PET-MAD, 10 runs (297 atoms): 1,053 to 2,272 s each on 16 vCPUs (AMD EPYC, Intel Xeon).", "r²SCAN relaxation of the stack in our DFT code, 10 runs (387 atoms): 348 to 521 s each on 16 vCPUs (AMD EPYC)."]}